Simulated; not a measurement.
{"formula": "Rb2TlLaBr6", "space_group": "P2_1/c", "property": "Bader charges", "method": {"name": "r²SCAN+rVV10, with Bader's analysis of the density", "program": "our DFT code", "known_error": "In our tests on over 100 crystals, our DFT code's and VASP's mean charges of an element differed by 0.01 e in the median, and by about 0.3 e at most, in perchlorates, where our DFT code's match a calculation with all the electrons."}, "notes": ["A Bader charge is not an oxidation state: in a salt it's usually smaller, and in an alloy it also counts how the atoms share the space.", "Our own script averages the atoms' charges, and gives any maximum of the density on a bond between two like atoms of a non-metal or metalloid to those atoms.", "The values leave out spin–orbit coupling.", "The remaining notes are on the crystal's structure and ground state.", "Without spin–orbit coupling, the gap in r²SCAN+rVV10 of a halide of Tl or Pb is typically about 10% too narrow.", "With spin–orbit coupling a gap in r²SCAN+rVV10 is usually too narrow, so it needn't be nearer the real one than the gap without."], "structure": {"cell": {"a": 7.766, "b": 8.714, "c": 13.325, "beta": 121.74}, "sites": [["Rb", "4e", 0.2019, 0.0947, 0.746], ["Tl", "2a", 0, 0, 0], ["La", "2d", 0.5, 0, 0.5], ["Br", "4e", 0.134, 0.1705, 0.446], ["Br", "4e", 0.2717, 0.7096, 0.4299], ["Br", "4e", 0.3986, 0.0526, 0.2579]], "relaxed_in": "r²SCAN+rVV10", "starting_structure": "a calculated one from the Alexandria database"}, "values": {"mean_charges_e": {"Rb": 0.86, "Tl": 0.69, "La": 2.01, "Br": -0.73}, "mean_basin_volumes_Å3": {"Rb": 29.5, "Tl": 32.6, "La": 21.6, "Br": 44.4}}, "ground_state": {"method": "r²SCAN+rVV10", "program": "our DFT code", "energy_above_hull_meV_per_atom": 55, "magnetic_order": "none"}, "run_times": {"this_property": ["Our DFT code, r²SCAN+rVV10 single point with Bader charges (20 atoms, 60 k-points): 13 s on 16 vCPUs (AMD EPYC)."]}}